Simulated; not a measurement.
{"formula": "Ti6SnSb", "space_group": "Pm-3", "property": "magnetic moments under pressure", "method": {"name": "r²SCAN, from cells of slightly less and more volume with the shape and atoms relaxed, at 0 K", "program": "dft", "known_error": "In our tests of r²SCAN on three strongly magnetic metals, the net moment's fall with pressure was within 12% of the measured one in two of them, but three times too small in YFe₂, and in 29 crystals whose d ln m/d ln V was 1 or more, another meta-GGA found no magnetic order in half, and typically differed by a factor of two in the rest."}, "notes": ["The values leave out spin–orbit coupling.", "The remaining notes are on the crystal's structure and ground state.", "r²SCAN can give a metal moments that are too large, or that the real one lacks, and can choose the wrong order."], "values": {"log_moment_slope_with_log_volume": 0.97, "hydrostatic_bulk_modulus_GPa": 117}, "structure": {"cell": {"a": 5.25}, "sites": [["Ti", "6f", 0.2489, 0, 0.5], ["Sn", "1a", 0, 0, 0], ["Sb", "1b", 0.5, 0.5, 0.5]], "relaxed_in": "r²SCAN", "starting_structure": "a calculated one from the Open Quantum Materials Database"}, "ground_state": {"method": "r²SCAN", "program": "dft", "energy_above_hull_meV_per_atom": 4, "magnetic_order": "ferromagnetic"}, "notes_on_the_results": {"notes": ["With 2% less and more volume (steps of 0.02 in ln V), and the shape and atoms relaxed, in the same magnetic order, the pressure changes by +2.43 and −2.26 GPa, which is a bulk modulus of 117 GPa.", "The integral of the spin density's size, which is 0.81 μB per atom, changes by −2.23% when squeezed and by +1.65% when stretched, so d ln m/d ln V is 0.97. The net moment changes by −0.134 and +0.096 μB per formula unit."]}, "run_times": {"this_property": ["r²SCAN relaxation in a fixed cell, 3 runs (8 atoms, 686 k-points, spin-polarised, 3 steps): 13 to 15 s each on 16 vCPUs (AMD EPYC), summing to 42 s."]}}